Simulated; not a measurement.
{"property": "adsorption energy", "adsorbate": "ZnMe2", "adsorbate_name": "dimethylzinc", "adsorbate_formula": "C2H6Zn", "surface": "bare Ir(111)", "series": ["Adsorption of ZnMe2 on the close-packed faces of bare metals, changing the metal"], "definition": "The energy of the slab with one adsorbate, less those of the relaxed clean slab and the free adsorbate, so that a negative one means binding. It has no zero-point, thermal or spin–orbit term.", "method": "Plane-wave PAW DFT, with a dipole correction and Gaussian smearing of 0.2 eV, extrapolated to none. r²SCAN+rVV10 relaxed the slabs at a cutoff of 570 eV with a shifted 2×2 mesh, and their energies are single points with a shifted 3×3 mesh. rev-vdW-DF2 and vdW-DF2 each relaxed the lowest structure and its references again, with no search of its own (so a looser form may be lower in it) and with the slab scaled to its own lattice, at 510 eV (570 for vdW-DF2). The free adsorbate is in a box, at Γ with 0.01 eV of smearing, relaxed from a conformer that the learned potential OrbMol chose. The DFT code's cutoffs are the middle of a smooth edge, and its single points have its search for lower electronic states. The slab's runs have no spin.", "slab": "The slab was cut from the bulk crystal, with 4 atomic layers. The lowest 2 are held at the bulk's places. Its cell has 64 Ir, and one adsorbate on one side, which is 0.98 per nm².", "search": "The learned potential PET-MAD with D3 and another learned potential proposed poses from 240 starts and 48 further moves. DFT took a few steps in 12 trials, and went on to relax 5. The search was for the whole molecule, and didn't look for its reactions, whose products may lie much lower. Starts were put in contact, so a barrier may lie between the gas and a structure here.", "known_errors": "Against 21 measured energies of atoms, CH₃, CO and NO on late transition metals, most at a higher coverage than ours, r²SCAN+rVV10 failed our check. It missed them by 0.55 eV on average (23% of their mean), always binding too strongly, and changes between like cases by 0.14 eV (38%). The other methods' errors in the energies were 20% in rev-vdW-DF2, 8% in vdW-DF2 and 8% in RPBE. For CO and NO alone r²SCAN+rVV10's error was 51%, and it put CO on another site on 4 of 5 metals where it is measured on top. None of those adsorbates had Zn. Against the RPA on its own structures, on Cu, Ru, Mo and TiN, r²SCAN+rVV10 bound molecules more strongly by 0.42 eV on average (44%, in 38 cases), and atoms and radicals by 0.45 eV (12%, in 17). rev-vdW-DF2 did so by 21% and 13%. In 70 random cases, two searches that were at least as thorough as this one differed by over 0.05 eV in five (by up to 1.2 eV, or about 50%), and in a sixth only one of them found a minimum with the molecule whole. So a lower structure is missed in a few per cent or more. In 25 cases, 1.3 to 2 times the area moved the energy by 0.02 eV on average (1%), and 0.19 at most. On ten metallic faces two more held layers moved CO's and O's energies by 0.06 eV on average (2%), and by 0.13 at most. ", "outcome": "No start stayed whole when DFT relaxed it, even one that began with no bond to the surface, so there is no value for the whole adsorbate. The rest is for the lowest product of those starts or of the same at other sites, which needn't be the lowest that there is.", "energy_of_that_product_eV": {"r²SCAN+rVV10": -2.38, "rev-vdW-DF2": -2.06}, "in_r²SCAN+rVV10": {"geometry": {"about": "A bond here is a distance within 0.4 Å of the sum of two covalent radii, or 0.3 Å with H.", "binding": "It is split into CH3Zn (bonded to the surface's Ir) and CH3 (bonded to the surface's Ir). Within the adsorbate 1 Zn–C bond opened.", "bonds_to_the_surface": {"adsorbate C (which had bonds to 3 H and 1 Zn) to surface Ir": {"ang": [2.11], "bond_index_ICOBI": [0.69]}, "adsorbate Zn (which had bonds to 2 C) to surface Ir": {"ang": [2.59, 2.65, 2.65], "bond_index_ICOBI": [0.17, 0.14, 0.14]}}, "height_of_its_lowest_Zn_over_the_outermost_Ir_ang": 2.1, "its_most_changed_bonds_free_and_adsorbed_ang": {"Zn–C": [[1.914, 1.932]]}, "largest_move_in_the_slab_but_for_H_ang": {"Ir": 0.13}, "shortest_distance_to_its_periodic_images_ang": 6.96}, "rVV10's_term_within_the_whole_eV": -0.45, "bader_charges_e": {"net_on_the_adsorbate's_atoms": 0.24, "at_its_closest_bonds_before_and_after": {"adsorbate C (which had bonds to 3 H and 1 Zn)": [-0.37, -0.15], "adsorbate Zn (which had bonds to 2 C)": [0.8, 0.68], "surface Ir": [-0.07, 0.09]}}, "dipole_of_the_free_adsorbate_debye": 0.0, "work_function_clean_and_covered_eV": [5.63, 5.35], "d_band_centre_of_the_clean_site_from_the_fermi_level_eV": {"Ir": -2.32}, "structure": {"about": "In Å, from the slab's nearest atom, with z along the outward normal.", "cell_ang": [[10.844, 0.0, 0.0], [-5.422, 9.391, 0.0], [0.0, 0.0, 28.0]], "adsorbate": ["Zn 2.79 1.61 1.98", "C -0.14 -0.06 2.11", "H 0.72 -0.59 2.51", "H -1.05 -0.58 2.41", "H -0.16 0.96 2.50", "C 2.74 1.58 3.91", "H 2.68 0.55 4.27", "H 3.64 2.05 4.31", "H 1.86 2.13 4.26"], "nearest_atoms_of_the_slab": ["Ir 0.00 0.00 0.00", "Ir 4.10 2.37 -0.11", "Ir 2.74 -0.01 -0.11", "Ir 1.35 2.38 -0.11", "Ir -2.72 0.01 -0.14", "Ir -1.35 -2.35 -0.14", "Ir -1.35 2.37 -0.13", "Ir 1.38 -2.35 -0.13", "Ir 2.73 4.71 -0.13", "Ir 5.44 0.00 -0.13"]}}, "as_the_other_functionals_relaxed_it": {"rev-vdW-DF2": {"lattice_longer_by_percent": 0.6, "bond_from_its_C_to_Ir_ang": 2.12}, "vdW-DF2": {"lattice_longer_by_percent": 4.0, "bond_from_its_C_to_Ir_ang": 2.17}}, "orbital_levels_from_the_vacuum_eV": {"about": "An empty level within 1.2 eV of the vacuum is left out.", "r²SCAN+rVV10": {"free_adsorbate": {"highest_filled": -6.28}}}, "runs_below": "They are those on the slab with its adsorbate, and any that ran out of memory. The references' had like inputs, and are left out with their warnings. The first steps were stopped after six on purpose, which the DFT code can call a failure.", "run_times": ["relaxations with a learned potential, and not DFT (73 atoms): 29 s on one shared H100.", "search for poses with the learned potential PET-MAD-S 1.6.0 and D3 (73 atoms): 658 s on 16 vCPUs (Intel Xeon).", "r²SCAN+rVV10 first steps from several poses in the DFT code, 3 runs (73 atoms): 597 to 1,711 s each on 8 vCPUs (AMD EPYC, Intel Xeon).", "r²SCAN+rVV10 relaxation, 5 runs (73 atoms): 306 to 1,656 s each on 8 vCPUs (AMD EPYC, Intel Xeon).", "r²SCAN+rVV10 single point, 2 runs (73 atoms): 630 to 673 s each on 8 vCPUs (AMD EPYC, Intel Xeon).", "rev-vdW-DF2 relaxation (73 atoms): 224 s on 8 vCPUs (Intel Xeon).", "rev-vdW-DF2 single point (73 atoms): 112 s on 8 vCPUs (AMD EPYC).", "vdW-DF2 relaxation (73 atoms): 494 s on 8 vCPUs (AMD EPYC).", "vdW-DF2 single point (73 atoms): 438 s on 8 vCPUs (Intel Xeon)."]}